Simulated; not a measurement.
{"fragment": "CHOH", "formula": "CH2O", "face": "Al₃Sc(111)", "about": "Part of a network of reactions for the thermal atomic layer deposition of Al3Sc on itself. The slab was cut from the crystal at rev-vdW-DF2's lattice (a = 4.094 Å), and is 7.3 Å thick, with its lowest 50% of atoms held and Al and Sc outermost. In rev-vdW-DF2 it had the lowest surface energy of 9 endings of 5 low-index faces that aren't polar, each in its smallest cell, at chemical potentials midway between those of the film's equilibria with its two neighbouring solids. In rev-vdW-DF2's tests of this slab with Cl, CO and an adatom, a finer k-mesh than the energies' moved an energy of adsorption by up to 0.03 eV (2.3%), a wider cell (where the site was the same) by 0.04 eV (2.8%), and more held layers by 0.11 eV (7.6%), where the percentages are of those energies' mean size.", "method": "Plane-wave PAW DFT. rev-vdW-DF2 made the structures and vibrations, from starts that learned potentials proposed, and r²SCAN+rVV10, optB88-vdW and RPBE are single points on those structures. optB88-vdW is close kin to rev-vdW-DF2, so their agreement shows little, and RPBE has no dispersion, so it binds large fragments too weakly. A star marks what is adsorbed. Each fragment is alone in its cell on a clean face, where a film that grows is crowded and rough. Energies are electronic, with no zero-point energy unless they say so. The slab is Al48Sc16, with its lowest 32 atoms held, in a cell of 1.16 nm² by 22.5 Å, with a dipole correction. Its k-mesh is 2×2 shifted for structures and 3×3 shifted for energies, which are extrapolated from a Gaussian smearing of 0.2 eV. Each energy had a search for lower electronic states. rev-vdW-DF2's also tested for a magnet, and the other methods have spin only where it found one. Free molecules and solids were relaxed in rev-vdW-DF2 too, in cells and meshes of their own, and each method has one cutoff for them and the slab. Atoms count as bonded within 1.22 times the sum of their covalent radii plus 0.1 Å, and hollows of different stacking aren't told apart. Wavenumbers are with the slab held still, so by the reduced mass the stretch of a bond to one of its atoms is too low, by up to about half where that atom is much the lighter.", "search": "The learned potential PET-MAD relaxed 40 starts, which were made by docking it at random sites. It then tried 16 changes to the lowest. Another learned potential relaxed 96 more starts. DFT relaxed 2 of the proposed structures.", "known_errors": ["Against 9 binding energies of H, O and small molecules on Ru, Rh and Ir, derived from measurements, the mean absolute error was 0.33 eV (29% of the mean size) in rev-vdW-DF2, 0.49 (43%) in r²SCAN+rVV10, 0.33 (29%) in optB88-vdW and 0.29 (25%) in RPBE. In rev-vdW-DF2, all of them were too strong. RPBE's error is mostly that of NH₃ and two alkanes, which it binds too weakly or not at all. In rev-vdW-DF2, 7 differences between them of over 0.2 eV (0.61 on average) were 25% off, and 100% had the right sign. So rev-vdW-DF2 missed our pass mark (0.2 eV and 25%, with differences under 50% off and 85% right in sign). Trends between faces are barely tested. No measured case had a halogen, a precursor or a large ligand, or was on Mo or a compound.", "A random 75 early fragments were searched again, about three times as hard and from another seed. In rev-vdW-DF2 that found a state over 0.1 eV lower (3% of a mean formation energy) in 6 of them, by at most 0.8 eV. The larger ones among them had had about 50 to 65 starts on PET-MAD, where later ones have 112."], "formation_energy_eV": {"reaction": "CH4(g) + H2O(g) → CHOH* + 2 H2(g)", "rev-vdW-DF2": 1.16, "r²SCAN+rVV10": 1.23, "optB88-vdW": 1.1, "RPBE": 1.87, "range": "0.77 eV, 57% of their mean size (0.13 eV without RPBE)", "signs": "agree"}, "in_rev-vdW-DF2": {"bonded": "C to 2 Al and 1 Sc; O to 1 Sc", "bonds_to_the_slab_Å": {"C1–Al(s)": [2.1, 2.1], "C1–Sc(s)": [2.29], "O3–Sc(s)": [2.2]}, "own_bonds_Å": {"C1–H2": 1.1, "C1–O3": 1.48, "O3–H4": 0.98}, "bader_charge_e": -1.39, "bader_charges_e": {"C1": -0.93, "H2": 0.05, "O3": -1.06, "H4": 0.55}, "work_function_eV": {"clean": 4.43, "with_it": 4.15}, "d_band_centre_of_the_bonded_atoms_when_clean_eV": 1.95, "largest_move_of_a_slab_atom_Å": 0.15, "wavenumbers_cm-1": "142 205 314 428 440 512 593 809 1111 1178 2957 3555", "poses_and_their_eV_above_it_on_the_structures_mesh": [["C to 2 Al and 1 Sc; O to 1 Sc", 0.0], ["C to 2 Al and 1 Sc; O to 1 Sc", 0.06]], "structure_Å": "C1 0.00 0.00 1.27; H2 -0.76 0.39 1.96; O3 1.07 -0.66 2.05; H4 1.63 0.03 2.47; Sc(s) 1.60 -0.95 -0.06; Al(s) -1.26 -1.11 0.01; Al(s) 0.31 1.63 -0.02"}, "run_times": ["a search for a fragment's poses with the learned potential PET-MAD (68 atoms): 96 s on 16 vCPUs (AMD EPYC).", "relaxations with a learned potential, and not DFT (68 atoms): 18 s on one shared H100.", "rev-vdW-DF2 relaxation of a slab, 3 runs (64 to 68 atoms): 17 to 76 s each on 16 vCPUs (AMD EPYC, Intel Xeon).", "rev-vdW-DF2 single point on a slab, with a search for lower electronic states, 3 runs (64 to 68 atoms): 12 to 138 s each on 16 vCPUs (AMD EPYC).", "r²SCAN+rVV10 single point on a slab, with a search for lower electronic states, 2 runs (64 to 68 atoms): 69 to 115 s each on 16 vCPUs (AMD EPYC, Intel Xeon).", "optB88-vdW single point on a slab, with a search for lower electronic states, 2 runs (64 to 68 atoms): 29 to 121 s each on 16 vCPUs (AMD EPYC, Intel Xeon).", "RPBE single point on a slab, with a search for lower electronic states, 2 runs (64 to 68 atoms): 25 to 39 s each on 16 vCPUs (AMD EPYC, Intel Xeon).", "rev-vdW-DF2 force constants of an adsorbate by finite differences in the DFT code (68 atoms): 250 s on 16 vCPUs (AMD EPYC)."]}